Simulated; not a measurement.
{"subject": "Diffusion of one F adatom on Mo(211)", "series": ["Adatoms on Mo(211), in which the adatom changes", "F adatoms on metals' bcc (211) faces, in which the substrate's metal changes"], "substrate": "The cell has Mo₈₄ and one adatom, in 10.89 × 13.34 Å at 90°, and is 23.2 Å high. It was cut from the bcc crystal (a = 3.143 Å in r²SCAN+rVV10), with close-packed rows along x, and its lowest 36 atoms are held. The clean slab was relaxed in each semilocal method, also from one random shake, which found nothing lower by over 0.02 eV. No other reconstruction was tried, whatever the real face does.", "method": {"r²SCAN+rVV10": "Plane-wave PAW in the DFT code, with a cutoff of 570 eV (the middle of a smooth one), 3 × 3 k-points centred on Γ, Gaussian smearing of 0.15 eV extrapolated to zero, and a dipole correction. Sites and saddles were run without spin, unless a test of each found a lower magnetic state. Each site and saddle is converged to 0.03 eV/Å on DFT's own forces, and each saddle's DFT curvature along its path is negative or nearly zero, unless a doubt says otherwise. Forces had an SCF tolerance of 1e-6 eV an atom, which is looser than the default. Each energy had the default, and the program's search for lower electronic states. In a magnetic slab that search keeps the order of the slab's moments.", "PBEsol": "Converged in the same way at its own lattice constant (-0.4%), with a cutoff of 510 eV. Its points began at r²SCAN+rVV10's, and it had no search of its own for other sites or paths.", "RPBE": "Converged in the same way at its own lattice constant (+1.0%), with a cutoff of 510 eV. Its points began at r²SCAN+rVV10's, and it had no search of its own for other sites or paths.", "search": "The learned potential PET-MAD-S v1.6.0 and then PET-OMAD-S v1.0.0, corrected to this case's 20 r²SCAN+rVV10 points, proposed the structures. From 9 unlike places it found 1 site and traced 2 paths between sites. Exchange with the surface's atoms isn't covered. Every energy here is DFT's, but which sites a saddle joins, and the stability of each point in other directions, rest on that corrected potential.", "left_out": "The energies have no zero-point or thermal part, and no spin–orbit coupling. The cell is neutral, and the surface has no defects but those named."}, "known_errors": ["Against 87 measured barriers on flat faces, mostly of metals, r²SCAN+rVV10's median error is 26% (0.08 eV), more often too high than too low, which misses our mark of 20%. Between cases that share an adatom or a substrate and differ by over 0.1 eV, it has the right order in 169 of 186 pairs, with a mean error of 47% of the mean difference. The measurements have errors too, and those of different laboratories sometimes differ severalfold. On the 67 that all three have, the median errors are 25% in r²SCAN+rVV10, 26% in PBEsol and 19% in RPBE.", "Against 26 measured adsorption energies of metal atoms, nearly all on metals, r²SCAN+rVV10's median error is 26% (0.53 eV; always guessing the measured median gives 15%), and it binds too strongly in 21. That misses our mark of 10%.", "A harder search from other starts, begun on another potential, was made for 24 random cases of this sort. It changed none of 31 barriers by over 0.03 eV, and 2 more had a value in only one of the searches. Rearranged structures are only met by chance, and it met one over 0.1 eV below the usual search's lowest in 1 of those cases. In one its lowest site was 1.6 eV (20%) higher.", "In 15 random cases on flat metals, two more layers with a finer k-mesh and more vacuum changed barriers by a mean of 0.01 eV (2% of their mean size) and at most 0.03 eV, and adsorption energies by a mean of 0.04 eV (1% or less of their mean size) and at most 0.14 eV. In 1 case the larger cell gave no barrier. In one more the two cells' lowest sites were unlike structures, 2.8 eV apart.", "In 11 random cases on flat metals, a wider cell changed barriers by a mean of 0.01 eV (3% of their mean size) and at most 0.07 eV, and adsorption energies by a mean of 0.04 eV (1% of their mean size) and at most 0.11 eV. In one more the two cells' lowest sites were unlike structures, 1.1 eV apart."], "meanings": "An adsorption energy is from the clean slab and the free atom, and is negative where the atom binds. A barrier for hopping is the highest saddle on the lowest route that was found from the adatom's lowest site to a copy of it, less that site's energy. A structure counts as rearranged, and not as a site, if an atom of the slab has left its place, or if the adatom lies over 2 Å below where it would touch the slab from above (by covalent radii).", "doubts": ["Some of these results are doubtful; see the notes after them."], "energies_eV": {"barrier for hopping, in the easiest direction": {"r²SCAN+rVV10": 0.463, "PBEsol": 0.392, "RPBE": 0.284}, "barrier for hopping, in any other direction": {"r²SCAN+rVV10": 1.146, "PBEsol": 1.102, "RPBE": 1.118}, "adsorption energy": {"r²SCAN+rVV10": -5.812, "PBEsol": -5.993, "RPBE": -5.358}}, "agreement_between_methods": ["The barrier for hopping spans 0.179 eV among these 3 methods, or 47% of their mean size.", "The adsorption energy spans 0.635 eV among these 3 methods, or 11% of their mean size.", "They agree on the sign of each energy that more than one of them gives."], "rates_per_second": {"about": "At 25, 100, 250 and 400 °C, for crossing one copy of that saddle from the site that its barrier counts from, by transition-state theory with no tunnelling or recrossing. Every method takes r²SCAN+rVV10's prefactors, which treat the adatom alone, on a held slab, as a quantum harmonic oscillator. The prefactors haven't been checked against measurements, and an error of 0.1 eV in a barrier changes a rate 49-fold at 25 °C and 5.6-fold at 400 °C.", "hopping, in the easiest direction": {"prefactor": "6.7e12, 6.8e12, 6.9e12, 7.0e12 (from vibrations of 3.9, 7.4 and 12.8 THz at the site, and 3.2 and 16.7 THz across the saddle)", "r²SCAN+rVV10": "1.0e5, 3.8e6, 2.4e8, 2.4e9", "PBEsol": "1.6e6, 3.5e7, 1.2e9, 8.1e9", "RPBE": "1.1e8, 9.9e8, 1.3e10, 5.2e10", "fastest_over_slowest": "1.1e3, 2.6e2, 53, 22"}, "hopping, in any other direction": {"prefactor": "9.9e12, 9.4e12, 9.1e12, 9.0e12 (from vibrations of 3.9, 7.4 and 12.8 THz at the site, and 4.2 and 10.2 THz across the saddle)", "r²SCAN+rVV10": "4.2e-7, 3.1e-3, 8.3e1, 2.4e4", "PBEsol": "2.3e-6, 1.2e-2, 2.2e2, 5.0e4", "RPBE": "1.2e-6, 7.5e-3, 1.5e2, 3.8e4", "fastest_over_slowest": "5.5, 3.9, 2.7, 2.1"}}, "routes_in_r²SCAN+rVV10": {"barrier for hopping, in the easiest direction": "The route runs along the close-packed rows. On the corrected potential the route has 1 move, of 2.7 Å, and advances by (2.7, 0.0) Å.", "barrier for hopping, in any other direction": "The route runs across the close-packed rows. On the corrected potential the route has 1 move, of 4.5 Å, and advances by (0.0, 4.5) Å."}, "sites_and_saddles_in_r²SCAN+rVV10": {"lowest site": {"nearest_neighbours_A": "2 Mo at 2.09", "height_over_the_clean_slab's_outermost_atom_A": 1.64, "most_displaced_atom_of_the_slab": "Mo, by 0.09 Å", "adatom's_Bader_charge_e": -0.73, "adatom's_Hirshfeld_moment_muB": 0.0, "cell's_moment_muB": 0.26, "change_in_the_work_function_eV": 0.11, "atoms_around_the_adatom_A": "F 0.00 0.00 0.00; Mo -1.37 0.00 -1.58; Mo 1.40 0.00 -1.56; Mo 0.44 -2.21 -2.75; Mo 0.44 2.22 -2.75; Mo -0.52 0.00 -3.98; Mo -2.29 -2.21 -2.72; Mo -2.29 2.22 -2.72"}, "saddle of the hop in the easiest direction": {"energy_over_the_lowest_site_eV": 0.463, "nearest_neighbours_A": "1 Mo at 1.89", "height_over_the_clean_slab's_outermost_atom_A": 2.07, "most_displaced_atom_of_the_slab": "Mo, by 0.18 Å", "adatom's_Bader_charge_e": -0.67, "adatom's_Hirshfeld_moment_muB": 0.0, "cell's_moment_muB": 0.27, "change_in_the_work_function_eV": 0.24, "adatom's_rough_share_of_the_motion_along_the_path": 0.98, "atoms_around_the_adatom_A": "F 0.00 0.00 0.00; Mo -0.01 0.00 -1.89; Mo -2.73 0.00 -2.08; Mo 2.72 0.00 -2.10; Mo -0.92 -2.20 -3.15; Mo -0.92 2.20 -3.15"}, "saddle of the hop in another direction": {"energy_over_the_lowest_site_eV": 1.146, "nearest_neighbours_A": "1 Mo at 2.17, 2 Mo at 2.43", "height_over_the_clean_slab's_outermost_atom_A": 1.04, "most_displaced_atom_of_the_slab": "Mo, by 0.08 Å", "adatom's_Bader_charge_e": -0.77, "adatom's_Hirshfeld_moment_muB": 0.0, "cell's_moment_muB": 0.22, "change_in_the_work_function_eV": 0.01, "adatom's_rough_share_of_the_motion_along_the_path": 0.9, "atoms_around_the_adatom_A": "F 0.00 0.00 0.00; Mo -0.50 0.00 -2.11; Mo 0.49 2.15 -1.01; Mo 0.49 -2.16 -1.01; Mo 2.28 0.00 -2.20; Mo -2.31 2.26 -1.04; Mo -2.31 -2.26 -1.04; Mo -3.22 0.00 -2.13; Mo 3.20 2.21 -1.06; Mo 3.20 -2.21 -1.06"}}, "clean_surface": {"work_function_eV": {"r²SCAN+rVV10": 4.17, "PBEsol": 4.17, "RPBE": 3.91}, "top_layer's_d_band_centre_from_the_Fermi_level_eV": {"r²SCAN+rVV10": {"Mo": -0.21}}, "largest_Hirshfeld_moment_of_an_atom_muB": {"r²SCAN+rVV10": 0.22, "PBEsol": 0.0, "RPBE": 0.0}}, "free_atom": {"moment_muB": {"r²SCAN+rVV10": 1.0, "PBEsol": 1.0, "RPBE": 1.0}}, "notes_on_the_results": {"doubts": ["The clean slab is magnetic in r²SCAN+rVV10 (up to 0.22 μB on an atom), but not in PBEsol and RPBE. That magnetism may be an error of the functional, which its values then carry."]}, "run_times": ["r²SCAN+rVV10 relaxation of a bulk metal in the DFT code (1 atoms): 9 s on 8 vCPUs (AMD EPYC).", "r²SCAN+rVV10 relaxation of a clean slab (84 atoms): 2,131 s on 16 vCPUs (AMD EPYC).", "search for sites and paths on the learned potential PET-MAD-S v1.6.0 (85 atoms): 184 s on 8 vCPUs (AMD EPYC).", "r²SCAN+rVV10 single points that steer the search in the DFT code, 3 runs (85 atoms): 12 to 24 s each on one H100.", "search for sites and paths on the learned potential PET-OMAD-S v1.0.0, corrected to the DFT points so far, 2 runs (85 atoms): 311 to 390 s each on 8 vCPUs (AMD EPYC).", "r²SCAN+rVV10 points that settle a minimum, and its search for lower states, in the DFT code (85 atoms): 219 s on one H100.", "r²SCAN+rVV10 points that settle a saddle, and its search for lower states, in the DFT code, 2 runs (85 atoms): 149 to 195 s each on one H100.", "r²SCAN+rVV10 single point of a clean slab, with the search for lower states, in the DFT code (84 atoms): 154 s on one H100.", "r²SCAN+rVV10 states of a free atom in the DFT code (1 atoms): 36 s on 8 vCPUs (AMD EPYC).", "r²SCAN+rVV10 single points for the adatom's vibrations in the DFT code, 3 runs (85 atoms): 78 to 83 s each on one H100.", "PBEsol relaxation of a bulk metal in the DFT code (1 atoms): 7 s on 8 vCPUs (AMD EPYC).", "PBEsol relaxation of a clean slab, 2 runs (84 atoms): 53 to 301 s each on 16 vCPUs (AMD EPYC).", "PBEsol single point of a clean slab, with the search for lower states, in the DFT code (84 atoms): 26 s on one H100.", "PBEsol states of a free atom in the DFT code (1 atoms): 11 s on 8 vCPUs (AMD EPYC).", "PBEsol points that settle a minimum, and its search for lower states, in the DFT code (85 atoms): 84 s on one H100.", "PBEsol points that settle a saddle, and its search for lower states, in the DFT code, 2 runs (85 atoms): 35 to 61 s each on one H100.", "RPBE relaxation of a bulk metal in the DFT code (1 atoms): 7 s on 8 vCPUs (AMD EPYC).", "RPBE relaxation of a clean slab, 2 runs (84 atoms): 43 to 375 s each on 16 vCPUs (AMD EPYC).", "RPBE single point of a clean slab, with the search for lower states, in the DFT code (84 atoms): 28 s on one H100.", "RPBE states of a free atom in the DFT code (1 atoms): 22 s on 8 vCPUs (AMD EPYC 9755).", "RPBE points that settle a minimum, and its search for lower states, in the DFT code (85 atoms): 65 s on one H100.", "RPBE points that settle a saddle, and its search for lower states, in the DFT code, 2 runs (85 atoms): 38 to 45 s each on one H100."]}